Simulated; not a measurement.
{"formula": "Sr2CoWO6", "space_group": "P-1", "property": "Bader charges", "method": {"name": "r²SCAN+U (U = 2.3 eV on Co and 3 eV on W), with Bader's analysis of the density", "program": "our DFT code", "known_error": "In our tests on over 100 crystals, our DFT code's and VASP's mean charges of an element differed by 0.01 e in the median, and by about 0.3 e at most, in perchlorates, where our DFT code's match a calculation with all the electrons."}, "notes": ["A Bader charge is not an oxidation state: in a salt it's usually smaller, and in an alloy it also counts how the atoms share the space.", "Our own script averages the atoms' charges, and gives any maximum of the density on a bond between two like atoms of a non-metal or metalloid to those atoms.", "The values leave out spin–orbit coupling.", "The remaining notes are on the crystal's structure and ground state.", "The crystal's structure is within 0.1 Å of space group C2/m.", "In our tests on oxides, the gap in r²SCAN with a U missed measured ones by 0.5 eV on average, and was about as often too wide as too narrow.", "r²SCAN+U can choose the wrong magnetic order, or give one to a crystal that really has none.", "With a U, an order of the d orbitals can distort a crystal far more than it really does."], "caution": "The crystal's structure or ground state is in some doubt; see the notes after the results.", "structure": {"cell": {"a": 5.596, "b": 5.601, "c": 5.608, "alpha": 119.5, "beta": 90.39, "gamma": 119.94}, "sites": [["Sr", "2i", 0.2516, 0.4984, 0.7462], ["Co", "1a", 0, 0, 0], ["W", "1f", 0.5, 0, 0.5], ["O", "2i", 0.2246, 0.9923, 0.7034], ["O", "2i", 0.2664, 0.9486, 0.2037], ["O", "2i", 0.2894, 0.5213, 0.288]], "relaxed_in": "r²SCAN+U (U = 2.3 eV on Co and 3 eV on W)", "starting_structure": "a calculated one from the Materials Project"}, "values": {"mean_charges_e": {"Sr": 1.64, "Co": 1.45, "W": 3.16, "O": -1.32}, "mean_basin_volumes_Å3": {"Sr": 15.8, "Co": 8.8, "W": 8.3, "O": 12.7}}, "ground_state": {"method": "r²SCAN+U", "program": "our DFT code", "energy_above_hull_meV_per_atom": 0, "magnetic_order": "antiferromagnetic"}, "notes_on_the_results": {"notes": ["The remaining notes are on the crystal's structure and ground state.", "The crystal's relaxation began in space group I4/m with 10 atoms in the primitive cell, and didn't keep that symmetry."]}, "run_times": {"this_property": ["Our DFT code, r²SCAN+U single point with Bader charges (20 atoms, 196 k-points, spin-polarised): 40 s on 16 vCPUs (AMD EPYC)."]}}